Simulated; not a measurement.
{"formula": "Ba2SnSbTe5", "space_group": "Cmc2_1", "property": "orbital make-up of the electronic states", "method": {"name": "r²SCAN+rVV10, with Löwdin's projections of the states", "program": "our DFT code", "known_error": "In our tests on 61 crystals, our DFT code and VASP agreed within 0.05 eV on a centre and 1 point on a share nine times in ten, but another choice of orbitals often changes a share by 10 to 60% of itself, and typically moves a centre by 0.1 eV, or by 0.3 for an early metal's d and 0.7 for a metal's p."}, "notes": ["Our DFT code projects the states on free atoms' orbitals, made orthogonal by Löwdin's method, and our own script averages over energy, so counts and shares are approximate.", "A shell's centre is the mean energy of the middle 80% of its filled states, over all its element's atoms, and its marks are the means around their 10% and 90% points. Its count includes its share of the bonds, so a formally empty shell has one too.", "Energies are from the Fermi level, and states are counted down to −17 eV. A shell may have gaps between its marks, so its centre is a mean and needn't be a level. Weight in a distant band can pull a mark far out, and the centre too.", "Densities of states are of both spins, and are converged to about 5%, except beside narrow peaks and in dips. Those at the Fermi level are averaged over about 0.1 eV, so beside a steep edge they take in its tail.", "The rest of the states lies in shells that aren't named, such as most elements' outer s, or in no orbital, as between the atoms. Most metals' empty p shells aren't projected on, so their neighbours' counts and shares take in part of that weight.", "The empty d shell of Ba is projected on for the shares, and not for the counts.", "The d shell of Ba is wide enough to take in part of the neighbours' states, so its weight at the Fermi level can be too high.", "These states are calculated without spin–orbit coupling, which would split Ba 5p, Sb 5p, Sn 5p and Te 5p."], "structure": {"cell": {"a": 4.902, "b": 20.15, "c": 13.396}, "sites": [["Ba", "4a", 0, 0.1141, 0], ["Ba", "4a", 0, 0.1253, 0.3793], ["Sn", "4a", 0, 0.4361, 0.2382], ["Sb", "4a", 0, 0.2166, 0.6631], ["Te", "4a", 0, 0.0446, 0.6367], ["Te", "4a", 0, 0.2848, 0.0241], ["Te", "4a", 0, 0.3069, 0.3256], ["Te", "4a", 0, 0.357, 0.6877], ["Te", "4a", 0, 0.4977, 0.921]], "relaxed_in": "r²SCAN+rVV10", "starting_structure": "a calculated one from the Alexandria database"}, "values": {"filled_shells": {"Ba 5p": {"electrons_per_atom": 6.0, "centre_eV": -14.14, "lower_mark_eV": -14.3, "upper_mark_eV": -13.7}, "Sn 5s": {"electrons_per_atom": 1.6, "centre_eV": -7.8, "lower_mark_eV": -12.4, "upper_mark_eV": -1.7}, "Sn 5p": {"electrons_per_atom": 2.2, "centre_eV": null, "lower_mark_eV": null, "upper_mark_eV": -1.9}, "Sb 5s": {"electrons_per_atom": 1.9, "centre_eV": -9.46, "lower_mark_eV": -12.4, "upper_mark_eV": -3.1}, "Sb 5p": {"electrons_per_atom": 2.7, "centre_eV": null, "lower_mark_eV": null, "upper_mark_eV": -2.2}, "Te 5s": {"electrons_per_atom": 1.8, "centre_eV": -11.43, "lower_mark_eV": -12.6, "upper_mark_eV": -8.3}, "Te 5p": {"electrons_per_atom": 4.7, "centre_eV": -2.83, "lower_mark_eV": -5.2, "upper_mark_eV": -1.6}}, "states_at_the_fermi_level_per_eV_per_atom": 0.24, "mean_states_per_eV_per_atom_in_ranges_from_the_fermi_level": {"−1.5 to 0 eV": 0.16, "−0.3 to 0 eV": 0.13, "0 to 0.3 eV": 0.35, "0 to 1.5 eV": 0.4}, "shares_at_the_fermi_level_percent": {"Te 5p": 44, "Sb 5p": 20, "Sn 5s": 15, "Ba 5d": 7, "Te 5s": 4, "Sn 5p": 4, "the rest": 5}, "states_at_the_fermi_level_per_eV_per_atom_of_its_element": {"Ba 5d": 0.081, "Sn 5s": 0.34, "Sn 5p": 0.093, "Sb 5s": 0.011, "Sb 5p": 0.43, "Te 5s": 0.019, "Te 5p": 0.19}}, "ground_state": {"method": "r²SCAN+rVV10", "program": "our DFT code", "energy_above_hull_meV_per_atom": 33, "magnetic_order": "none"}, "notes_on_the_results": {"notes": ["Part of Sn 5p lies far down, among the s bands, which pull its lower mark down to −11.7 eV, and can pull its centre too, which comes out at −4.94 eV, so neither is given as a value.", "Part of Sb 5p lies far down, among the s bands, which pull its lower mark down to −9.0 eV, and can pull its centre too, which comes out at −4.23 eV, so neither is given as a value.", "Within 1.5 eV of the Fermi level the density of states, per eV and atom and averaged over about 0.1 eV, is highest (0.80) at +1.40 eV. Within 1.5 eV of the Fermi level it is lowest (0.070) at −0.95 eV."]}, "run_times": {"this_property": ["Our DFT code, r²SCAN+rVV10 single point with density of states, 2 runs (18 atoms, 192 k-points, 980-point k-mesh for the density of states): 8.4 to 8.7 min each on 16 vCPUs (Intel Xeon).", "Of these, the runs added for the analysis of the shells (methods run: r²SCAN+rVV10) used 2.3 vCPU-hours.", "Of these, the runs added for the analysis of the Fermi level (methods run: r²SCAN+rVV10) used 2.2 vCPU-hours.", "A calculation may also rest on runs that weren't added for it."]}}